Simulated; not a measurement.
{"material": "amorphous Al₂Zr₂O₇ on monolayer MoTe₂", "family": "amorphous insulators on monolayer channels", "design": {"channel": "MoTe2", "host": "Zr", "guest": "Al", "share": 0.5, "nitrogen": 0}, "what": "one cell of amorphous Al₂Zr₂O₇", "formula": "Al20Zr20O70", "method": "Quenched from the melt with the learned potential PET-MAD, which also gave the vibrations, and relaxed with its cell in r²SCAN (our DFT code). The gap with vibrations is from one snapshot, so its difference from the gap at rest is noisy. A gap is at Γ. It passes over one filled level for every 20 anions, and up to as many empty ones that are spread over fewer than ten atoms. The optical permittivity is from r²SCAN in VASP.", "check_against_measurements": {"summary": "This method failed its check, against 20 barriers for holes by photoemission on MoS₂ and WS₂ of one or more layers. A change of insulator was 1.31 eV off (root mean square), where 0.5 was allowed and predicting no change gives 1.28. The values were 1.0 eV off, and the worst, one each of TiO₂ and ZnO, 2.5 eV. Three changes of channel on silica were 0.95 eV off, against 0.57. Six conduction edges by internal photoemission were from 0.4 eV too low to 1.4 eV too high. These figures are from before hydrogen was tethered to the anions in the melt. The channel's gap, which the barrier for electrons subtracts, is unchecked, as are the density, the permittivity and the bonds.", "properties": {}}, "caveats": ["By our own rule, a cell is partly crystallised if its cations' strongest Bragg peak is over half a perfect crystal's. Glassy ones have 0.15 to 0.4 of it, and some lie between.", "The hybrid's gaps of these glasses can miss those of real films by about 2 eV either way. Silica's is 9.9 eV against a measured 8.9 (Afanas'ev and Stesmans, 2000)."], "quench_ps": 13.8, "partly_crystallised": false, "density_g_cm3": 4.313, "optical_permittivity_zz": 3.694, "gap_ev": {"r2scan": 4.463, "hse06": 5.599, "dielectric_dependent_pbe0": 6.572, "dielectric_dependent_pbe0_with_vibrations": 6.319}, "cations": {"Al": {"anions_around": 4.3, "median_bond_angstrom": 1.79}, "Zr": {"anions_around": 6.75, "median_bond_angstrom": 2.147}}, "largest_force_left_ev_angstrom": 0.034, "structure_from_learned_potential": {"lattice_angstrom": [[11.046, 0.0, 0.0], [0.0, 11.046, 0.0], [0.0, 0.0, 11.046]], "sites_fractional": [["O", 0.3687, 0.4858, 0.0741], ["O", 0.9598, 0.1456, 0.8179], ["O", 0.6667, 0.7047, 0.0229], ["O", 0.0499, 0.5676, 0.9164], ["O", 0.7779, 0.3265, 0.2472], ["Al", 0.2694, 0.2684, 0.6441], ["O", 0.0071, 0.575, 0.5008], ["O", 0.5043, 0.1944, 0.1635], ["O", 0.8747, 0.965, 0.9607], ["Zr", 0.6368, 0.2062, 0.2913], ["O", 0.7341, 0.0493, 0.3523], ["Al", 0.5312, 0.782, 0.0544], ["O", 0.8137, 0.4165, 0.4735], ["O", 0.1922, 0.0793, 0.3599], ["Al", 0.4166, 0.4003, 0.3926], ["O", 0.3591, 0.9378, 0.4912], ["Al", 0.8182, 0.1052, 0.0076], ["Zr", 0.9156, 0.4998, 0.8047], ["Al", 0.302, 0.5668, 0.6788], ["Zr", 0.8038, 0.0054, 0.5212], ["Al", 0.3451, 0.6104, 0.1719], ["O", 0.3713, 0.2827, 0.5096], ["O", 0.6332, 0.8109, 0.7594], ["Al", 0.6999, 0.9552, 0.2106], ["O", 0.1928, 0.3799, 0.9901], ["O", 0.1655, 0.9765, 0.7193], ["O", 0.3797, 0.8808, 0.7184], ["O", 0.0779, 0.9031, 0.1419], ["O", 0.1484, 0.2273, 0.1548], ["O", 0.5684, 0.9329, 0.0852], ["O", 0.7058, 0.1813, 0.925], ["Al", 0.6803, 0.4597, 0.2277], ["O", 0.2827, 0.8741, 0.937], ["O", 0.9264, 0.6855, 0.0862], ["O", 0.2931, 0.9418, 0.2058], ["O", 0.9066, 0.9057, 0.66], ["Zr", 0.9551, 0.2895, 0.2154], ["Zr", 0.6692, 0.3923, 0.5658], ["Zr", 0.4628, 0.1131, 0.5184], ["O", 0.7141, 0.0963, 0.1331], ["Zr", 0.1638, 0.6109, 0.3903], ["O", 0.5633, 0.3903, 0.3084], ["O", 0.4384, 0.6494, 0.6953], ["O", 0.8166, 0.856, 0.1672], ["O", 0.2307, 0.2273, 0.8231], ["Zr", 0.3595, 0.3897, 0.9071], ["O", 0.9912, 0.9919, 0.4465], ["Al", 0.6796, 0.7363, 0.3813], ["Zr", 0.6563, 0.3697, 0.9136], ["O", 0.7324, 0.3348, 0.7312], ["O", 0.7954, 0.7985, 0.4705], ["O", 0.3326, 0.3037, 0.2828], ["O", 0.3518, 0.1236, 0.6653], ["Zr", 0.0816, 0.2364, 0.9527], ["Al", 0.0812, 0.6952, 0.8291], ["O", 0.0368, 0.819, 0.913], ["Zr", 0.5479, 0.1029, 0.0091], ["Zr", 0.9975, 0.9695, 0.8049], ["Al", 0.3487, 0.7714, 0.8337], ["O", 0.1048, 0.432, 0.3399], ["O", 0.963, 0.3778, 0.6744], ["O", 0.3032, 0.4158, 0.7264], ["Zr", 0.4279, 0.8601, 0.3335], ["Zr", 0.9658, 0.7553, 0.5423], ["O", 0.1308, 0.0507, 0.949], ["Zr", 0.3016, 0.0518, 0.8364], ["O", 0.4634, 0.7202, 0.9248], ["O", 0.2314, 0.6718, 0.7848], ["O", 0.6083, 0.2294, 0.4784], ["Zr", 0.3261, 0.1341, 0.2195], ["Al", 0.8747, 0.2492, 0.7309], ["O", 0.0073, 0.4367, 0.131], ["O", 0.4408, 0.7327, 0.1759], ["Al", 0.042, 0.5796, 0.0748], ["O", 0.0278, 0.7489, 0.3555], ["O", 0.3403, 0.0875, 0.0332], ["O", 0.975, 0.6637, 0.7158], ["Al", 0.2578, 0.8995, 0.6092], ["Al", 0.7762, 0.7016, 0.1354], ["Zr", 0.1304, 0.8966, 0.3241], ["Al", 0.5284, 0.6183, 0.5689], ["Al", 0.2134, 0.9518, 0.0565], ["Al", 0.0767, 0.1329, 0.4551], ["O", 0.4673, 0.0625, 0.3381], ["O", 0.9382, 0.1799, 0.0744], ["O", 0.9735, 0.2336, 0.3854], ["O", 0.1784, 0.6067, 0.157], ["Al", 0.9475, 0.8525, 0.057], ["O", 0.1287, 0.2429, 0.5626], ["O", 0.1439, 0.8076, 0.5489], ["Zr", 0.9949, 0.3918, 0.4951], ["O", 0.8447, 0.1542, 0.6033], ["O", 0.9286, 0.3467, 0.8971], ["O", 0.6641, 0.573, 0.6428], ["O", 0.5027, 0.4732, 0.5133], ["Al", 0.5427, 0.9319, 0.726], ["O", 0.332, 0.5253, 0.3098], ["O", 0.4955, 0.0259, 0.8479], ["O", 0.602, 0.0087, 0.5981], ["O", 0.7216, 0.6176, 0.2665], ["Zr", 0.6126, 0.6479, 0.8258], ["O", 0.4874, 0.2678, 0.9268], ["O", 0.7561, 0.5379, 0.8696], ["Zr", 0.2158, 0.4034, 0.1807], ["O", 0.2668, 0.7643, 0.3441], ["O", 0.5196, 0.4819, 0.8562], ["O", 0.5349, 0.7197, 0.4502], ["O", 0.6694, 0.4388, 0.0732], ["O", 0.6137, 0.8519, 0.2951], ["O", 0.2503, 0.5622, 0.535]]}, "structure_after_r2scan": {"lattice_angstrom": [[10.783, -0.023, -0.101], [-0.023, 11.181, -0.32], [-0.101, -0.32, 11.136]], "sites_fractional": [["O", 0.3755, 0.4846, 0.085], ["O", 0.9674, 0.1461, 0.8162], ["O", 0.6604, 0.7044, 0.0264], ["O", 0.0409, 0.5672, 0.9069], ["O", 0.7814, 0.3288, 0.2516], ["Al", 0.2831, 0.2739, 0.6283], ["O", 0.9925, 0.581, 0.4806], ["O", 0.5088, 0.1948, 0.1756], ["O", 0.8721, 0.9668, 0.9589], ["Zr", 0.6471, 0.2062, 0.2998], ["O", 0.7366, 0.0469, 0.3529], ["Al", 0.5233, 0.7841, 0.0548], ["O", 0.8202, 0.415, 0.4877], ["O", 0.1866, 0.0856, 0.3441], ["Al", 0.4181, 0.405, 0.3948], ["O", 0.3502, 0.9463, 0.4899], ["Al", 0.8196, 0.1057, 0.0141], ["Zr", 0.9024, 0.4987, 0.7931], ["Al", 0.2935, 0.5527, 0.6732], ["Zr", 0.8049, 0.0035, 0.5218], ["Al", 0.3443, 0.613, 0.1797], ["O", 0.3835, 0.2787, 0.5022], ["O", 0.6298, 0.8023, 0.7655], ["Al", 0.6967, 0.9533, 0.2105], ["O", 0.1847, 0.3975, 0.9896], ["O", 0.1671, 0.9767, 0.7113], ["O", 0.3833, 0.8757, 0.7103], ["O", 0.0761, 0.9044, 0.1298], ["O", 0.1571, 0.2348, 0.1446], ["O", 0.5626, 0.9342, 0.0912], ["O", 0.7071, 0.1804, 0.9323], ["Al", 0.6822, 0.4591, 0.2336], ["O", 0.2827, 0.877, 0.922], ["O", 0.927, 0.6847, 0.0807], ["O", 0.2938, 0.9423, 0.1996], ["O", 0.9102, 0.9058, 0.6564], ["Zr", 0.9625, 0.3014, 0.2207], ["Zr", 0.6686, 0.3939, 0.5674], ["Zr", 0.4697, 0.1102, 0.5229], ["O", 0.7181, 0.0933, 0.1377], ["Zr", 0.1614, 0.621, 0.3943], ["O", 0.5725, 0.3927, 0.3245], ["O", 0.4291, 0.6458, 0.6939], ["O", 0.8157, 0.8556, 0.1624], ["O", 0.2436, 0.227, 0.8531], ["Zr", 0.3587, 0.3873, 0.9113], ["O", 0.9991, 0.9939, 0.4434], ["Al", 0.6749, 0.7374, 0.38], ["Zr", 0.6626, 0.3671, 0.9189], ["O", 0.7364, 0.3396, 0.7291], ["O", 0.7947, 0.8028, 0.4683], ["O", 0.3329, 0.312, 0.2838], ["O", 0.3596, 0.1374, 0.6704], ["Zr", 0.0795, 0.2433, 0.9547], ["Al", 0.0734, 0.6894, 0.8225], ["O", 0.0289, 0.8165, 0.9041], ["Zr", 0.5479, 0.1049, 0.0154], ["Zr", 0.9994, 0.9706, 0.8076], ["Al", 0.3483, 0.7663, 0.8197], ["O", 0.0976, 0.4325, 0.3276], ["O", 0.975, 0.3741, 0.6733], ["O", 0.3035, 0.4074, 0.7269], ["Zr", 0.4226, 0.8712, 0.3253], ["Zr", 0.9611, 0.7516, 0.5433], ["O", 0.1309, 0.0504, 0.9457], ["Zr", 0.3034, 0.0537, 0.8337], ["O", 0.4545, 0.7174, 0.9241], ["O", 0.2251, 0.6627, 0.7801], ["O", 0.6189, 0.224, 0.4848], ["Zr", 0.3244, 0.1399, 0.2207], ["Al", 0.8833, 0.2516, 0.7334], ["O", 0.9972, 0.4365, 0.1206], ["O", 0.4362, 0.7366, 0.1749], ["Al", 0.0399, 0.5728, 0.0652], ["O", 0.0271, 0.7567, 0.3568], ["O", 0.3439, 0.0825, 0.0379], ["O", 0.9628, 0.6556, 0.7079], ["Al", 0.2574, 0.8909, 0.6035], ["Al", 0.7763, 0.6985, 0.1362], ["Zr", 0.1221, 0.9009, 0.3091], ["Al", 0.534, 0.6246, 0.5757], ["Al", 0.2161, 0.9528, 0.0473], ["Al", 0.0768, 0.1366, 0.4497], ["O", 0.4669, 0.0625, 0.3409], ["O", 0.9411, 0.1881, 0.0759], ["O", 0.9758, 0.2414, 0.3883], ["O", 0.1752, 0.6057, 0.1588], ["Al", 0.9408, 0.8491, 0.0467], ["O", 0.1378, 0.2439, 0.558], ["O", 0.1543, 0.7751, 0.5567], ["Zr", 0.0132, 0.3997, 0.4999], ["O", 0.8504, 0.1498, 0.6076], ["O", 0.9173, 0.3468, 0.887], ["O", 0.6684, 0.573, 0.6535], ["O", 0.4945, 0.4797, 0.5222], ["Al", 0.5481, 0.9262, 0.7272], ["O", 0.3322, 0.5352, 0.3178], ["O", 0.4993, 0.0251, 0.849], ["O", 0.6066, 0.0016, 0.6023], ["O", 0.7221, 0.6195, 0.2656], ["Zr", 0.6095, 0.6427, 0.8347], ["O", 0.4902, 0.27, 0.9426], ["O", 0.7538, 0.5377, 0.8832], ["Zr", 0.2188, 0.4094, 0.1787], ["O", 0.2626, 0.771, 0.3409], ["O", 0.5196, 0.4751, 0.8568], ["O", 0.538, 0.7181, 0.4577], ["O", 0.6719, 0.4379, 0.0802], ["O", 0.6123, 0.8513, 0.2969], ["O", 0.2144, 0.5212, 0.538]]}, "run_times": ["r²SCAN and HSE06 on the channel in our DFT code, 2 runs (3 to 12 atoms): 17 to 235 s each on 16 vCPUs (AMD EPYC, Intel Xeon).", "melt, quench and vibrations of the glass with PET-MAD, 6 runs (110 atoms): 1,083 to 4,447 s each on 4 vCPUs (AMD EPYC, Intel Xeon).", "r²SCAN relaxation of the glass in our DFT code, 6 runs (110 atoms): 102 to 348 s each on 16 vCPUs (AMD EPYC, Intel Xeon).", "levels of the glass in our DFT code, once with HSE06 and twice with dielectric-dependent PBE0, 6 runs (110 atoms): 188 to 1,112 s each on 16 vCPUs (AMD EPYC, Intel Xeon).", "melt and quench of the film with PET-MAD, 16 runs (166 atoms): 1,392 to 5,990 s each on 4 vCPUs (AMD EPYC, Intel Xeon).", "relaxation of the sheet on the film with PET-MAD and D3, 16 runs (202 atoms): 452 to 1,607 s each on 4 vCPUs (AMD EPYC).", "r²SCAN+rVV10 relaxation of the stack in our DFT code, 16 runs (202 atoms): 108 to 509 s each on 16 vCPUs (AMD EPYC, Intel Xeon)."]}